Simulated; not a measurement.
{"reaction": "[WO₃(OH)]⁻ + C₂H₂O₄ ⇌ [WO₂(C₂O₄)(OH)(H₂O)]⁻", "what": "Exchange of hydroxide, oxide or water for C₂H₂O₄, to give W(VI) with 1 × oxalate, at a net charge of −1", "ligand": {"name": "oxalate", "as_a_neutral_molecule": "C₂H₂O₄", "SMILES_without_its_movable_protons,_and_with_its_donors_numbered": "[O-:1]C(=[O:2])C([O-:3])=[O:4]"}, "about": "An equilibrium in water at 25 °C and infinite dilution, of the sort that decides what wet etches, cleans and polishes dissolve and keep in solution. A complex here has one central atom, and is given in its lowest form found, with whatever number of bound waters that has. Ions and ligands are crossed to fill series, so many of these species would really precipitate, polymerise or react further, or form too slowly to be seen, and none of that is considered.", "series": ["Exchange of hydroxide, oxide or water for C₂H₂O₄, to give M(VI) with 1 × oxalate, at a net charge of −1", "Exchange of hydroxide, oxide or water for L, with a charge of 0, to give W(VI) with 1 × L, at a net charge of −1", "Exchange of hydroxide, oxide or water for C₂H₂O₄, to give W(VI) with n × oxalate, at a net charge of −1", "Exchange of hydroxide, oxide or water for C₂H₂O₄, to give W(VI) with 1 × oxalate, at a net charge of q"], "method": {"solvent": "There are two models of the water, both inside a continuum. The fuller one gives each solute 12 explicit outer waters, beyond any that are bound to its centre. The other has no outer waters. The continuum has no hydrogen bonds, and hydrates small or highly charged ions too weakly, so without outer waters a reaction that neutralises charge is often too favourable by many powers of ten.", "structures": "The learned potential OrbMol-v2, with a cheap continuum and corrections from DFT, searched the number of bound waters, the donors, the protons' places, the shape and the conformation. The lowest forms were then relaxed in B3LYP-D4 by PySCF, in C-PCM water with SMD's radii, with def2-SVP on H to F, def2-TZVP on heavier atoms (less the main groups' f functions), and diffuse functions on N, chalcogens and halogens. They were ranked by their free energy in ωB97M-V, the main method, less 8 kJ/mol for each bound water, which is our estimate of its gain from outer waters. The lowest was given outer waters, as were any close second and any likely form with one or two more bound waters, which may last only among outer ones. The lowest of those was then taken, by that method and the potential's vibrations, or by DFT's own where those were in doubt. It's used in every method. The model with no outer waters uses the form from which that cluster was begun, which needn't be its own lowest. Except under its clusters, a species is described below as it is with no outer waters.", "outer_waters": "The learned potential searched about 250 arrangements of the outer waters on that form, and B3LYP-D4 relaxed the whole of the likeliest cluster in which the solute keeps its protons and ligands. Its vibrations are from one-sided differences of DFT's forces, less the potential's estimate of their anharmonic error. A solute X has the chemical potential of X(H₂O)₁₂, less that of (H₂O)₁₂ at a twelfth of the liquid's concentration. One minimum so stands for the liquid's many arrangements. Bound waters may come off as it relaxes, which leaves more than 12 outer ones, and those further ones are subtracted at water's own chemical potential. The solute's conformation isn't searched again among the waters, so it may keep an inner hydrogen bond that they would really open. A free ligand, or an ion with only water's ligands, usually has the mean of two or three independent searches. Any CCSD(T) value with outer waters is ωB97M-V's, plus what CCSD(T) changes in the reaction without them, in which each proton is for this counted as H₃O⁺ less H₂O. There is none if a species has another form among the waters.", "free_energies": "All methods share the terms for nuclear motion: a rigid rotor with B3LYP-D4's unscaled harmonic vibrations, from differences of its forces, with Grimme's free-rotor entropy for modes under about 100 cm⁻¹. Small imaginary wavenumbers, which waters' nearly free turns often give, count as real. The terms include the spin's multiplicity and the symmetry number, which for a complex and its clusters is that of its donors on the nearest ideal polyhedron, halved if it's chiral and its ligand isn't. A linear complex has the whole molecule's, if that is larger. Other forms, conformers and orbital degeneracy aren't counted. Solutes are at 1 mol/L, and water is the pure liquid.", "stand_ins": "So it searched again, with a closed-shell element standing in for the centre, for the forms and outer waters of [WO₃(OH)]⁻, and for the forms and outer waters of [WO₂(C₂O₄)(OH)(H₂O)]⁻. DFT relaxed both results with the real element, and the second was taken if it was clearly lower or a new form.", "energies": "Final energies are single points by PySCF, in the def2-TZVPD basis with density fitting, in SMD's continuum of water at 25 °C, with SMD18's radii for Br and I and at least 2 Å for each metal. Elements past Kr have def2's scalar-relativistic core potentials, and there is no other relativity, no spin–orbit coupling and no counterpoise correction. The second continuum is C-PCM, with 1.2 times the van der Waals radii (1.32 Å for H, and at least 2.4 Å for metals) and no surface tensions. The values in a vacuum are on the same structures. There most ions with two or more negative charges don't bind their last electrons, which only the basis holds in. CCSD(T) is a composite estimate of its basis limit in a vacuum, with ωB97M-V's solvation energy added: Hartree–Fock in quadruple zeta, MP2's correlation extrapolated from triple and quadruple zeta (both by PySCF), and Psi4's DLPNO-CCSD(T) less its local MP2 in triple zeta, with its normal cut-offs, but for a tight one on pairs and looser ones on triples. The bases are jun-cc-pV(n+d)Z for H, B to F and Al to Cl, cc-pwCVnZ for the d block, and aug-cc-pwCVnZ less its highest diffuse shell for the heavier p block, with core potentials from Cu on. The d block's outer cores and the heavier p block's d shells are correlated, and other cores are frozen. On 14 small reactions of ours, the local approximation was 0.014 eV (0.6% of their mean size) from canonical CCSD(T) on average, and at most 0.04 eV (3%), and bound every complex a little too weakly. The local approximation can err more for a metal's oxo ions than for other species. On seven such reactions it was within 0.04 eV of canonical CCSD(T) for four, and off by 1.0, 2.2 and 2.3 powers of ten for the rest, the last being for HMnO₄'s pKa with no outer waters, which it puts at −2.0 against the canonical −4.3 (about 50% off).", "water": "With outer waters, a water molecule's chemical potential is the step from (H₂O)₁₂ to (H₂O)₁₃, by the means of about 16 searches of each. Without them, it's that of one molecule in the continuum, at 55.34 mol/L.", "properties": "Charges, spins and Wiberg's bond orders are of ωB97M-V's orbitals in SMD, in intrinsic atomic orbitals that are built on the free atoms' Hartree–Fock orbitals. The frontier levels are that calculation's too, where the lowest empty one is often a diffuse state, and the dipole is about the centre of mass.", "tests": "Of 464 species that were searched again with twice the starts, 13 came out over 14 kJ/mol lower with outer waters, which is 2.5 powers of ten in a constant, and 13 as much higher. The largest fall was 25 kJ/mol. Of 925 searches of outer waters on ions that had several, 1 ended over 25 kJ/mol above their middle one, or the lower of two. Such a stray is left out, but wouldn't be noticed in a complex with a ligand, which nearly always has only one. In 189 reactions with no outer waters, ωB97M-V/def2-QZVPPD was 2.9 kJ/mol from the main method on average (4.2% of their free energies' mean size). In 189 reactions with no outer waters, ωB97M-V by Psi4 was 0.9 kJ/mol from the main method on average (1.3% of their free energies' mean size).", "runs": "The runs below include those on rival forms, whose warnings needn't apply to the forms that are used."}, "doubts": ["Some of these results are doubtful; see the notes after them."], "results": [{"model": "with 12 outer waters", "equation": "[WO₃(OH)]⁻ + C₂H₂O₄ ⇌ [WO₂(C₂O₄)(OH)(H₂O)]⁻", "known_error": "We found too few measured constants of this sort to check it. As a rough guide, this is the check of our binding constants. Against 553 binding constants that were measured, or follow from measured constants, ωB97M-V's values with 12 outer waters were 2.5 powers of ten off on average (50% of their mean size), with a mean error of +1.8.", "scatter": "Independent searches of one solute's outer waters scatter by about 6 kJ/mol, which here is a standard deviation of about 1.4 in the value.", "log₁₀ K of exchange": {"ωB97M-V": 11.6, "PBE0-D3(BJ)": 8.6, "r²SCAN-D4": 10.2, "CCSD(T)": 10.5}, "agreement": "The 4 methods agree in sign, and span 3.0, or 26% of ωB97M-V's value. They share the structures and the model of the water, whose errors aren't in that spread."}, {"model": "with no outer waters", "equation": "[WO₃(OH)]⁻ + C₂H₂O₄ ⇌ [WO₂(C₂O₄)(OH)(H₂O)]⁻", "known_error": "We found too few measured constants of this sort to check it. As a rough guide, this is the check of our binding constants. Against 553 binding constants that were measured, or follow from measured constants, ωB97M-V's values with no outer waters were 9.3 powers of ten off on average (185% of their mean size), with a mean error of +9.3.", "log₁₀ K of exchange": {"ωB97M-V": 10.6, "PBE0-D3(BJ)": 9.1, "r²SCAN-D4": 10.7, "LC-ωPBE-D3(BJ)": 10.6, "CCSD(T)": 9.5}, "agreement": "The 5 methods agree in sign, and span 1.6, or 15% of ωB97M-V's value. They share the structures and the model of the water, whose errors aren't in that spread.", "in_another_continuum": {"ωB97M-V in C-PCM": 13.2}}], "free_energy's_parts_kJ_per_mol": {"ωB97M-V energy in a vacuum": -158.2, "ωB97M-V SMD solvation": 52.0, "B3LYP-D4 nuclear motion, with spin and symmetry": 45.7, "total with no outer waters": -60.5, "ωB97M-V change to the model with outer waters": -5.7, "total with 12 outer waters": -66.1}, "species": [{"species": "[WO₃(OH)]⁻", "spin": "singlet", "coordination_number": 4, "shape": "tetrahedral", "bonds_to_the_centre": [{"donor": "O", "B3LYP-D4_lengths_Å": [1.763, 1.764, 1.764], "ωB97M-V_bond_orders": [1.48, 1.46, 1.46]}, {"donor": "OH", "B3LYP-D4_lengths_Å": [1.92], "ωB97M-V_bond_orders": [0.77]}], "ωB97M-V_charges_e": {"W": 2.06, "O, on average": -0.88, "OH": -0.44}, "most_positive_proton": {"on": "O", "ωB97M-V_charge_e": 0.421, "B3LYP-D4_bond_length_Å": 0.972}, "ωB97M-V_levels_eV": {"highest filled": -10.281, "lowest empty": 0.87}, "ωB97M-V_dipole_D": 5.67, "ωB97M-V_SMD_solvation_energy_kJ_per_mol": -296.2, "CCSD_T1_diagnostic": 0.0234, "B3LYP-D4_zero_point_energy_kJ_per_mol": 54.7, "symmetry_number": 3, "searched": {"relaxations by the learned potential": 528, "constitutions ranked by DFT": 26, "forms that DFT began to relax": 17}, "other_forms": [{"form": "[WO₂(OH)₃]⁻", "spin": "singlet", "shape": "trigonal bipyramidal", "donors": {"O": 2, "OH": 3}, "free_energy_above_it_with_no_outer_waters_kJ_per_mol": {"ωB97M-V": 18.7, "PBE0-D3(BJ)": 23.8, "r²SCAN-D4": 16.5, "LC-ωPBE-D3(BJ)": 19.2}}, {"form": "[WO₂(OH)₃(H₂O)]⁻", "spin": "singlet", "shape": "octahedral", "donors": {"O": 2, "OH": 3, "H₂O": 1}, "free_energy_above_it_with_no_outer_waters_kJ_per_mol": {"ωB97M-V": 30.1, "PBE0-D3(BJ)": 40.4, "r²SCAN-D4": 26.9, "LC-ωPBE-D3(BJ)": 34.2}}], "forms_compared_with_outer_waters": {"about": "Each is from its own search, and as DFT left it. Their free energies are by ωB97M-V and the learned potential's vibrations, and are unsure by about 10 kJ/mol. ", "forms": [{"form": "[WO₃(OH)]⁻", "spin": "singlet", "shape": "tetrahedral", "donors": {"O": 3, "OH": 1}, "free_energy_kJ_per_mol": 0}, {"form": "[WO₂(OH)₃(H₂O)]⁻", "spin": "singlet", "shape": "octahedral", "donors": {"O": 2, "OH": 3, "H₂O": 1}, "free_energy_kJ_per_mol": 12}]}, "its_clusters_with_outer_waters": [{"hydrogen_bonds_given_to_the_outer_waters": 1, "hydrogen_bonds_taken_from_them": 6, "ωB97M-V_charge_on_them_e": -0.22, "B3LYP-D4_bonds_to_the_centre_Å": {"O": [1.767, 1.769, 1.77], "OH": [1.892]}, "ωB97M-V_chemical_potential_less_that_with_no_outer_waters_kJ_per_mol": 5.7}, {"hydrogen_bonds_given_to_the_outer_waters": 1, "hydrogen_bonds_taken_from_them": 7, "ωB97M-V_charge_on_them_e": -0.25, "B3LYP-D4_bonds_to_the_centre_Å": {"O": [1.768, 1.771, 1.773], "OH": [1.878]}, "ωB97M-V_chemical_potential_less_that_with_no_outer_waters_kJ_per_mol": -3.4}]}, {"species": "C₂H₂O₄", "spin": "singlet", "the_ligands'_movable_protons_are_on": {"carboxyl O": 2}, "most_positive_proton": {"on": "O", "ωB97M-V_charge_e": 0.444, "B3LYP-D4_bond_length_Å": 0.978}, "ωB97M-V_most_negative_donor's_charge_e": -0.55, "ωB97M-V_levels_eV": {"highest filled": -10.83, "lowest empty": 0.26}, "ωB97M-V_dipole_D": 4.28, "ωB97M-V_SMD_solvation_energy_kJ_per_mol": -45.9, "CCSD_T1_diagnostic": 0.0162, "B3LYP-D4_zero_point_energy_kJ_per_mol": 126.8, "symmetry_number": 1, "searched": {"relaxations by the learned potential": 176, "constitutions ranked by DFT": 1, "forms that DFT began to relax": 4}, "its_clusters_with_outer_waters": [{"hydrogen_bonds_given_to_the_outer_waters": 2, "hydrogen_bonds_taken_from_them": 3, "ωB97M-V_charge_on_them_e": 0.19, "ωB97M-V_chemical_potential_less_that_with_no_outer_waters_kJ_per_mol": -1.9}, {"hydrogen_bonds_given_to_the_outer_waters": 2, "hydrogen_bonds_taken_from_them": 2, "ωB97M-V_charge_on_them_e": 0.16, "ωB97M-V_chemical_potential_less_that_with_no_outer_waters_kJ_per_mol": -6.9}, {"hydrogen_bonds_given_to_the_outer_waters": 2, "hydrogen_bonds_taken_from_them": 4, "ωB97M-V_charge_on_them_e": 0.23, "ωB97M-V_chemical_potential_less_that_with_no_outer_waters_kJ_per_mol": -8.8}]}, {"species": "[WO₂(C₂O₄)(OH)(H₂O)]⁻", "spin": "singlet", "coordination_number": 6, "shape": "distorted octahedral", "opposite_each_other": ["H₂O and O", "O and carboxyl O of C₂O₄", "OH and carboxyl O of C₂O₄"], "bonds_to_the_centre": [{"donor": "carboxyl O of C₂O₄", "B3LYP-D4_lengths_Å": [2.07, 2.16], "ωB97M-V_bond_orders": [0.48, 0.35]}, {"donor": "O", "B3LYP-D4_lengths_Å": [1.732, 1.74], "ωB97M-V_bond_orders": [1.69, 1.65]}, {"donor": "OH", "B3LYP-D4_lengths_Å": [1.915], "ωB97M-V_bond_orders": [0.82]}, {"donor": "H₂O", "B3LYP-D4_lengths_Å": [2.394], "ωB97M-V_bond_orders": [0.18]}], "ωB97M-V_charges_e": {"W": 2.06, "C₂O₄": -1.36, "O, on average": -0.71, "H₂O": 0.13, "OH": -0.39}, "most_positive_proton": {"on": "O", "ωB97M-V_charge_e": 0.435, "B3LYP-D4_bond_length_Å": 0.971}, "ωB97M-V_levels_eV": {"highest filled": -10.211, "lowest empty": 0.418}, "ωB97M-V_dipole_D": 10.99, "ωB97M-V_SMD_solvation_energy_kJ_per_mol": -290.1, "CCSD_T1_diagnostic": 0.021, "B3LYP-D4_zero_point_energy_kJ_per_mol": 184.4, "symmetry_number": 0.5, "searched": {"relaxations by the learned potential": 1320, "constitutions ranked by DFT": 131, "forms that DFT began to relax": 25}, "other_forms": [{"form": "[WO₂(C₂O₄)(OH)]⁻", "spin": "singlet", "shape": "trigonal bipyramidal", "donors": {"carboxyl O of C₂O₄": 2, "O": 2, "OH": 1}, "free_energy_above_it_with_no_outer_waters_kJ_per_mol": {"ωB97M-V": 8.9, "PBE0-D3(BJ)": 2.3, "r²SCAN-D4": 8.7, "LC-ωPBE-D3(BJ)": 6.0}}], "B3LYP-D4_harmonic_wavenumbers_cm⁻¹": "70 70 104 144 158 171 182 195 231 251 267 270 291 299 346 351 421 484 550 591 593 614 734 786 850 891 909 967 1271 1384 1575 1718 1745 3748 3770 3825", "B3LYP-D4_atoms_Å": "W 0.000 0.000 0.000; O -0.986 0.497 1.751; C -0.427 1.211 2.684; O -0.943 1.507 3.748; C 1.011 1.666 2.299; O 1.355 1.247 1.128; O 1.691 2.340 3.060; O 0.582 -1.528 0.569; O -1.473 -0.362 -0.853; O -0.682 2.251 -0.448; O 1.183 0.335 -1.468; H -1.167 2.341 -1.284; H 0.041 2.898 -0.492; H 2.140 0.338 -1.302", "its_clusters_with_outer_waters": [{"hydrogen_bonds_given_to_the_outer_waters": 3, "hydrogen_bonds_taken_from_them": 7, "ωB97M-V_charge_on_them_e": -0.05, "B3LYP-D4_bonds_to_the_centre_Å": {"carboxyl O of C₂O₄": [2.055, 2.15], "O": [1.749, 1.761], "OH": [1.885], "H₂O": [2.288]}, "ωB97M-V_chemical_potential_less_that_with_no_outer_waters_kJ_per_mol": -10.4}], "the_first_cluster's_B3LYP-D4_atoms_Å": "W 0.000 0.000 0.000; O 0.002 0.323 2.029; C 1.077 0.693 2.667; O 1.137 0.939 3.857; C 2.313 0.779 1.729; O 2.041 0.421 0.529; O 3.410 1.150 2.138; O 0.195 -1.732 0.148; O -1.740 0.199 -0.180; O 0.098 2.279 0.188; O 0.621 0.300 -1.754; H -0.788 2.653 0.412; H 0.453 2.781 -0.606; H 1.527 0.680 -1.953; O -3.602 -1.704 -1.105; H -2.938 -1.109 -0.697; H -3.194 -2.603 -1.106; O -2.689 1.678 -2.462; H -2.322 1.282 -1.647; H -2.981 0.894 -2.981; O -0.711 2.910 -3.851; H -0.308 2.232 -4.414; H -1.429 2.433 -3.356; O 2.956 1.471 -2.241; H 3.408 1.317 -3.084; H 3.660 1.461 -1.540; O -2.452 -4.209 -1.247; H -2.899 -4.748 -1.916; H -1.578 -3.967 -1.649; O 1.853 -2.612 2.296; H 2.512 -3.211 1.917; H 1.308 -2.335 1.532; O -0.532 -1.187 -3.847; H -0.170 -0.569 -3.178; H -1.505 -1.044 -3.827; O 4.866 1.585 -0.277; H 5.544 0.898 -0.366; H 4.438 1.406 0.590; O -0.036 -3.344 -2.168; H -0.222 -2.636 -2.832; H 0.162 -2.843 -1.350; O 1.113 3.549 -1.901; H 0.469 3.357 -2.628; H 1.859 2.934 -2.076; O -3.281 -0.770 -3.610; H -3.497 -1.189 -2.731; H -3.990 -1.022 -4.220; O -2.501 2.729 0.917; H -3.064 3.232 0.308; H -2.566 1.804 0.609"}], "notes_on_the_results": {"doubts": ["[WO₂(C₂O₄)(OH)(H₂O)]⁻: In a cluster with outer waters: It has an imaginary wavenumber of 104i cm⁻¹, which was counted as real, so it may not be a minimum."]}, "run_times": ["a search by a learned potential (OrbMol-v2, with a cheap continuum), with single points by B3LYP-D4 in C-PCM water in PySCF, 3 runs (3 to 15 atoms): 18 to 63 s each on 8 vCPUs (AMD EPYC, Intel Xeon).", "relaxation of the likeliest forms by B3LYP-D4 in C-PCM water, in PySCF, 3 runs (3 to 9 atoms): 17 to 151 s each on 4 vCPUs (AMD EPYC).", "a search by a learned potential (OrbMol-v2, with a cheap continuum), with single points and forces by B3LYP-D4 in C-PCM water in PySCF (15 atoms): 215 s on 8 vCPUs (Intel Xeon).", "relaxation of the likeliest forms by B3LYP-D4 in C-PCM water, in PySCF, 7 runs (12 to 17 atoms): 92 to 902 s each on 8 vCPUs (AMD EPYC, Intel Xeon).", "a search by a learned potential (OrbMol-v2, with a cheap continuum and a closed-shell stand-in for the centre), with single points by B3LYP-D4 in C-PCM water in PySCF (15 atoms): 76 s on 8 vCPUs (AMD EPYC).", "a search by a learned potential (OrbMol-v2, with a cheap continuum and a closed-shell stand-in for the centre), with single points and forces by B3LYP-D4 in C-PCM water in PySCF (15 atoms): 191 s on 8 vCPUs (AMD EPYC).", "vibrations by B3LYP-D4 in C-PCM water, in PySCF, 5 runs (3 to 12 atoms): 5 to 345 s each on 4 vCPUs (AMD EPYC).", "def2-TZVPD single points in PySCF, in four functionals in SMD water, and in ωB97M-V also in C-PCM and a vacuum, 14 runs (3 to 17 atoms): 11 to 1,083 s each on 4 vCPUs (AMD EPYC).", "a search for forms with more bound waters by a learned potential (OrbMol-v2, with a cheap continuum), with single points by B3LYP-D4 in C-PCM water in PySCF, 2 runs (15 to 17 atoms): 35 to 77 s each on 8 vCPUs (AMD EPYC).", "a search of outer waters by a learned potential (OrbMol-v2, with a cheap continuum), 8 runs (42 to 50 atoms): 516 to 1,194 s each on 32 vCPUs (AMD EPYC, Intel Xeon).", "relaxation with outer waters by B3LYP-D4 in C-PCM water, in PySCF, 13 runs (42 to 50 atoms): 292 to 1,531 s each on 16 vCPUs (AMD EPYC, Intel Xeon).", "a search of outer waters by a learned potential (OrbMol-v2, with a cheap continuum), with a closed-shell stand-in for the centre, 5 runs (42 to 50 atoms): 504 to 1,258 s each on 32 vCPUs (AMD EPYC, Intel Xeon).", "def2-TZVPD single points in PySCF, in three functionals in SMD water, 7 runs (42 to 48 atoms): 573 to 1,186 s each on 16 vCPUs (AMD EPYC, Intel Xeon).", "vibrations with outer waters by B3LYP-D4 in C-PCM water, in PySCF, 7 runs (42 to 50 atoms): 1,257 to 2,360 s each on 32 vCPUs (AMD EPYC, Intel Xeon).", "a search by a learned potential (OrbMol-v2, with a cheap continuum), with single points by B3LYP-D4 in C-PCM water in PySCF (20 atoms): 283 s on 16 vCPUs (Intel Xeon).", "a search by a learned potential (OrbMol-v2, with a cheap continuum), with single points and forces by B3LYP-D4 in C-PCM water in PySCF, 2 runs (20 atoms): 280 to 542 s each on 16 vCPUs (AMD EPYC).", "a search by a learned potential (OrbMol-v2, with a cheap continuum and a closed-shell stand-in for the centre), with single points by B3LYP-D4 in C-PCM water in PySCF (20 atoms): 207 s on 16 vCPUs (AMD EPYC).", "a search by a learned potential (OrbMol-v2, with a cheap continuum and a closed-shell stand-in for the centre), with single points and forces by B3LYP-D4 in C-PCM water in PySCF, 2 runs (20 atoms): 317 to 534 s each on 16 vCPUs (AMD EPYC, Intel Xeon).", "vibrations by B3LYP-D4 in C-PCM water, in PySCF, 2 runs (11 to 14 atoms): 195 to 233 s each on 16 vCPUs (AMD EPYC, Intel Xeon).", "def2-TZVPD single points in PySCF, in three functionals in SMD water (50 atoms): 671 s on 32 vCPUs (AMD EPYC)."]}